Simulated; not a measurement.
{"material": "amorphous Si₇₀B₃₀ oxide", "family": "silicate glasses and oxynitrides", "design": {"base": "Si", "second": "B", "second_percent": 30, "third": null, "third_percent": 0, "fourth": null, "fourth_percent": 0, "nitrogen": 0}, "nominal_atomic_percent": {"B": 10.53, "O": 64.91, "Si": 24.56}, "method": "One cell of this glass, which learned potentials quenched from the melt and DFT then relaxed. One cell's values scatter about the glass's. Springs kept the hot anions from pairing. So fast a quench leaves more disorder than a real glass has, and the composition may really crystallise or unmix. VASP then calculated the cells in r²SCAN+rVV10 at one k-point, without spin. A cell counts as relaxed if no force is over 0.15 eV/Å. A learned potential proposes how the ions follow a strain or a field, and directions in which it slides are pinned. That can leave one cell's modulus a fifth too high. The moduli are Voigt's averages, an upper bound. Neighbours are counted within 1.32 times the cation's usual distance to its three nearest anions, and their means are over the cations. The mean bond length averages each kind of bond's median. The formation energy is from the elements' crystals and molecules, whose runs had their own cutoff and k-meshes, with no correction. The electrons' responses are plain r²SCAN's. The spectrum is of independent electrons on a finer mesh, with the empty bands raised by HSE06's shift. Tauc's line is fitted where α is 30,000 to 200,000 per cm, and no gap is given where it ends well below the cells' lowest transitions. The index is at 633 nm, from ε∞ in a finite field, with that spectrum's dispersion.", "check_against_measurements": {"summary": "Against measurements on dense films and bulk glasses of oxides and oxynitrides, this method's mean error, and its root-mean-square error in a change, were: density 1% low and 5% (45 cases); Young's modulus 18% low and 21% (29 cases); index 1% high and 3% (34 cases); dielectric constant κ 3% low and 37% (76 cases); Tauc gap 13% low and 23% (31 cases, and 1 with no value). Over amorphous materials of all sorts, they were 1% high and 2% for 50 bond lengths, and 1% high and 13% for 53 coordination numbers. No formation energy or thermal conductivity was compared.", "properties": {"density": {"bar": "met", "least_change_taken_as_resolved": "12%"}, "Young's modulus": {"bar": "missed, with an error in a change of 21% (23% among films), against a bar of 11% and 64% for predicting no change", "least_change_taken_as_resolved": "26%"}, "refractive index": {"bar": "missed, with an error in a change of 4.1% among films, against a bar of 3.5% and 19% for predicting no change", "least_change_taken_as_resolved": "7%"}, "dielectric constant κ": {"bar": "missed, with an error in a change of 37% (45% among films), against a bar of 15% and 90% for predicting no change", "least_change_taken_as_resolved": "57%"}, "Tauc gap": {"bar": "missed, with an error in a change of 23%, against a bar of 9% and 39% for predicting no change", "least_change_taken_as_resolved": "26%"}, "mean bond length": {"bar": "missed, with an error in a change of 2.7% among films, against a bar of 2% and 22% for predicting no change", "least_change_taken_as_resolved": "4%"}, "mean coordination number": {"bar": "missed, with an error in a change of 13% (15% among films), against a bar of 10% and 69% for predicting no change", "least_change_taken_as_resolved": "17%"}}}, "atoms_in_the_cell": {"B": 10, "O": 63, "Si": 24}, "density_g_per_cm3": 2.083, "youngs_modulus_gpa": 41.664, "mean_coordination": 3.706, "mean_bond_length_angstrom": 1.561, "formation_energy_ev_per_atom": -2.819, "static_dielectric_constant": 3.446, "refractive_index": 1.447, "tauc_gap_ev": 8.263, "bulk_modulus_gpa": 26.184, "shear_modulus_gpa": 16.871, "electronic_dielectric_constant": 2.073, "hse06_gap_between_levels_at_gamma_ev": 7.227, "failures": [], "structure_from_the_learned_potential": {"cubic_cell_side_angstrom": 11.276, "positions_angstrom": {"B": [[4.488, 4.202, 2.029], [5.742, 7.612, 2.962], [0.934, 5.803, 2.036], [6.721, 6.589, 6.58], [5.113, 0.951, 10.734], [1.671, 1.47, 8.208], [2.554, 5.325, 6.299], [11.104, 10.243, 1.242], [4.22, 7.89, 2.019], [0.573, 6.552, 6.048]], "O": [[5.06, 7.907, 7.878], [8.276, 2.944, 5.748], [7.245, 7.827, 9.239], [11.203, 8.903, 4.312], [7.97, 2.95, 3.218], [1.924, 10.114, 5.597], [5.178, 0.299, 9.536], [7.457, 3.061, 0.673], [3.285, 6.204, 7.034], [10.819, 9.987, 6.709], [6.486, 10.141, 7.877], [8.559, 0.828, 1.558], [3.864, 8.408, 5.593], [4.381, 10.944, 4.979], [1.409, 8.053, 10.583], [8.9, 3.018, 8.645], [5.694, 3.853, 2.547], [0.805, 2.535, 8.158], [5.62, 6.433, 5.769], [10.674, 2.097, 10.307], [4.726, 6.702, 2.596], [10.966, 4.548, 9.323], [6.893, 5.705, 7.622], [1.19, 5.385, 6.381], [1.608, 5.89, 0.857], [0.92, 10.568, 0.422], [0.772, 6.961, 2.766], [6.088, 0.806, 0.409], [0.418, 4.617, 2.447], [6.94, 7.39, 3.491], [3.387, 4.0, 2.812], [6.045, 5.659, 10.183], [10.419, 3.837, 4.642], [11.114, 9.691, 9.315], [10.689, 10.89, 2.345], [6.511, 1.246, 4.64], [7.867, 5.308, 2.129], [4.377, 4.613, 0.737], [3.87, 10.347, 7.457], [9.088, 0.862, 4.14], [1.513, 2.851, 4.12], [9.444, 7.185, 3.086], [9.592, 4.881, 7.008], [8.198, 1.103, 10.269], [8.271, 5.455, 4.781], [10.712, 2.215, 2.567], [10.512, 9.111, 0.666], [1.818, 3.2, 10.483], [5.351, 1.125, 6.95], [0.998, 7.787, 6.467], [8.626, 5.543, 9.481], [5.187, 8.798, 2.458], [1.227, 0.209, 8.019], [4.126, 3.994, 9.507], [4.055, 2.217, 4.765], [10.856, 6.477, 5.114], [9.829, 0.52, 8.321], [2.959, 1.721, 8.611], [3.182, 8.062, 1.202], [4.077, 1.81, 10.993], [7.327, 7.85, 6.641], [3.505, 6.446, 10.404], [3.168, 4.493, 5.432]], "Si": [[7.236, 3.816, 2.091], [3.258, 2.685, 9.901], [4.535, 5.198, 10.524], [9.505, 4.521, 8.586], [7.937, 1.963, 4.499], [10.866, 7.41, 3.781], [0.592, 9.215, 5.758], [0.127, 3.381, 3.451], [2.414, 7.094, 0.129], [11.042, 10.761, 8.102], [8.131, 6.301, 3.39], [5.067, 1.099, 5.332], [4.418, 7.224, 6.547], [9.394, 1.666, 9.372], [7.578, 1.44, 0.44], [9.763, 0.901, 2.651], [5.189, 11.155, 7.987], [0.445, 3.157, 9.635], [7.185, 6.189, 9.17], [3.043, 3.37, 4.272], [9.171, 4.306, 5.548], [3.5, 9.96, 5.912], [0.4, 9.289, 10.761], [6.576, 8.543, 7.933]]}}, "structure_relaxed_by_dft": {"cubic_cell_side_angstrom": 11.258, "positions_angstrom": {"B": [[4.48, 4.209, 2.034], [5.7, 7.604, 2.991], [0.928, 5.79, 2.008], [6.722, 6.553, 6.562], [5.108, 0.935, 10.724], [1.67, 1.448, 8.204], [2.538, 5.315, 6.304], [11.084, 10.224, 1.23], [4.18, 7.887, 2.035], [0.561, 6.546, 6.038]], "O": [[5.063, 7.892, 7.867], [8.271, 2.95, 5.752], [7.252, 7.819, 9.219], [11.193, 8.897, 4.286], [7.965, 2.949, 3.221], [1.93, 10.102, 5.58], [5.18, 0.28, 9.528], [7.444, 3.055, 0.678], [3.267, 6.199, 7.042], [10.792, 9.99, 6.675], [6.489, 10.125, 7.845], [8.545, 0.82, 1.561], [3.862, 8.382, 5.583], [4.4, 10.915, 4.978], [1.41, 8.041, 10.536], [8.892, 3.033, 8.63], [5.689, 3.865, 2.554], [0.804, 2.517, 8.147], [5.604, 6.39, 5.771], [10.653, 2.103, 10.294], [4.697, 6.686, 2.59], [10.975, 4.551, 9.303], [6.903, 5.686, 7.617], [1.17, 5.375, 6.386], [1.61, 5.879, 0.831], [0.89, 10.565, 0.371], [0.755, 6.951, 2.733], [6.078, 0.789, 0.427], [0.417, 4.605, 2.425], [6.906, 7.381, 3.498], [3.381, 4.008, 2.821], [6.056, 5.644, 10.174], [10.396, 3.845, 4.617], [11.042, 9.651, 9.285], [10.676, 10.867, 2.338], [6.507, 1.25, 4.631], [7.863, 5.305, 2.133], [4.372, 4.604, 0.735], [3.867, 10.324, 7.451], [9.085, 0.862, 4.145], [1.506, 2.848, 4.115], [9.411, 7.197, 3.08], [9.597, 4.898, 6.994], [8.176, 1.113, 10.252], [8.248, 5.468, 4.791], [10.691, 2.21, 2.553], [10.506, 9.064, 0.674], [1.828, 3.189, 10.466], [5.347, 1.13, 6.946], [0.982, 7.784, 6.452], [8.643, 5.551, 9.478], [5.115, 8.8, 2.536], [1.22, 0.184, 8.041], [4.14, 3.979, 9.483], [4.04, 2.206, 4.766], [10.839, 6.469, 5.084], [9.807, 0.529, 8.306], [2.964, 1.71, 8.592], [3.17, 8.056, 1.183], [4.073, 1.799, 10.977], [7.317, 7.823, 6.615], [3.517, 6.435, 10.372], [3.154, 4.487, 5.434]], "Si": [[7.228, 3.815, 2.095], [3.265, 2.676, 9.88], [4.543, 5.182, 10.505], [9.512, 4.532, 8.571], [7.934, 1.965, 4.504], [10.843, 7.408, 3.756], [0.59, 9.214, 5.735], [0.127, 3.376, 3.434], [2.416, 7.084, 0.103], [11.007, 10.737, 8.085], [8.107, 6.306, 3.391], [5.066, 1.1, 5.327], [4.411, 7.201, 6.546], [9.373, 1.675, 9.357], [7.563, 1.433, 0.448], [9.75, 0.893, 2.651], [5.189, 11.136, 7.976], [0.454, 3.152, 9.621], [7.195, 6.179, 9.164], [3.036, 3.366, 4.274], [9.162, 4.314, 5.541], [3.505, 9.936, 5.902], [0.379, 9.258, 10.722], [6.58, 8.528, 7.911]]}}, "run_times": ["melt and quench on the learned potential PET-MAD-S 1.6, 6 runs (97 to 102 atoms): 3,281 to 6,959 s each on 4 vCPUs (AMD EPYC, Intel Xeon).", "r²SCAN+rVV10 relaxation in VASP, 6 runs (97 to 102 atoms): 223 to 383 s each on 16 vCPUs (AMD EPYC, Intel Xeon).", "r²SCAN response to a field in VASP, 4 runs (97 atoms): 559 to 1,445 s each on 16 vCPUs (AMD EPYC, Intel Xeon).", "r²SCAN response to a field in VASP (again, by damped steps, as the Born charges had missed their sum rule), 3 runs (97 atoms): 922 to 2,147 s each on 16 vCPUs (AMD EPYC, Intel Xeon).", "r²SCAN+rVV10 force constants in VASP, 4 runs (97 atoms): 377 to 659 s each on 16 vCPUs (AMD EPYC, Intel Xeon).", "r²SCAN+rVV10 elastic constants in VASP, 5 runs (97 to 102 atoms): 643 to 1,314 s each on 16 vCPUs (AMD EPYC, Intel Xeon).", "HSE06 levels in VASP, 4 runs (97 atoms): 81 to 156 s each on 16 vCPUs (AMD EPYC, Intel Xeon).", "r²SCAN optical spectrum in VASP, 4 runs (97 atoms): 311 to 450 s each on 16 vCPUs (Intel Xeon).", "r²SCAN+rVV10 elastic constants in VASP, with no result: 606 s on 16 vCPUs (Intel Xeon)."]}